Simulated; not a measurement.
{"formula": "ZrTi2Al4", "space_group": "I4/mmm", "property": "surface energy and work function", "of": {"face": "(1 0 0)", "termination": "2 Al, with ZrTi2 at 1.30 Å beneath it as cut"}, "method": {"name": "r²SCAN on a slab", "program": "dft", "known_error": "In our r²SCAN tests on four faces of Fe and Ni, work functions were 0.25 to 1.0 eV too low, and Fe's mean surface energy matched measurement; other magnets' are untested."}, "notes": ["The slab was started in the crystal's magnetic order, and no other was tried at the face.", "The surface stress is rough: in our test on one face of a metal, it went from 0.8 to 1.9 N/m with the mesh and the thickness.", "The moments are sizes, for each element's outermost atoms, however deep those lie. Each is within a sphere whose radius is about 0.4 of its atom's shortest bond, so a change in that bond at the face changes the value by that alone.", "The slab is bare and stoichiometric. A learned potential (PET-OMat) chose its cut and starting positions, from which r²SCAN relaxed it. A reconstruction may have been missed, and no other thickness was tried."], "caution": "The crystal's structure or ground state is in some doubt; see the notes after the results.", "values": {"surface_energy_J_per_m2": 2.04, "work_function_eV": 4.49, "tensile_surface_stress_averaged_over_directions_N_per_m": 2.6, "outer_atoms_move_out_from_slab_middle_A": {"Al": -0.02}, "moment_within_spheres_of_topmost_atoms_μB": {"Ti": 0.56}, "their_moment_within_spheres_in_the_crystal_μB": {"Ti": 0.36}}, "structure": {"cell": {"a": 6.691, "c": 5.37}, "sites": [["Zr", "2a", 0, 0, 0], ["Ti", "4d", 0, 0.5, 0.25], ["Al", "8h", 0.3049, 0.3049, 0]], "relaxed_in": "r²SCAN", "starting_structure": "a calculated one from the Alexandria database", "slab": {"atoms": 56, "thickness_A": 13.4, "surface_cell": {"a": 8.56, "b": 8.55, "gamma": 102.3}}}, "ground_state": {"method": "r²SCAN", "program": "dft", "energy_above_hull_meV_per_atom": 31, "magnetic_order": "antiferromagnetic", "kind_of_order_is_decided_in_this_method": false}, "notes_on_the_results": {"notes": ["The cut breaks 22.4 Ti–Al (2.77 Å), 11.2 Al–Al (2.87 to 2.89 Å), 11.2 Zr–Al (2.89 Å) and 11.2 Zr–Ti (3.63 Å) bonds per nm², for the two new faces together.", "The remaining notes are on the crystal's structure and ground state.", "The magnetic order is undecided, since the lowest states are too close to rank with confidence. DFT often gives a metal weak moments that the real one lacks, so this one's may not be real.", "In its magnetic order, a distortion strains the crystal by up to 0.5% and shifts atoms by up to 0.02 Å, which is averaged out in the structure that is given."]}, "run_times": {"this_property": ["The learned potential PET-OMat, first guess at the structure, which DFT may not use (14 atoms): 10 s on 4 vCPUs (AMD EPYC).", "The learned potential PET-OMat, screening and relaxations of candidate slabs, 4 runs: from 63 s (at most 96 atoms, 1 face) to 6.3 min (at most 96 atoms, 11 faces) on 16 vCPUs (AMD EPYC), summing to 13 min.", "r²SCAN relaxation in a fixed cell, 3 runs (spin-polarised, cell with vacuum): from 85 s (56 atoms, 25 k-points, 5 steps) to 3.3 min (42 atoms, 28 k-points, 6 steps) on 16 vCPUs, summing to 6.4 min.", "r²SCAN single point, 6 runs (spin-polarised): from 30 s (14 atoms, 800 k-points) to 2.5 min (42 atoms, 60 k-points, cell with vacuum) on 16 vCPUs, summing to 7.1 min.", "Together these used 7.0 vCPU-hours.", "These runs were for 3 cuts of its faces together."]}}